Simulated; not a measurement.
{"formula": "CuMg2TeO6", "space_group": "P1", "property": "relaxed structure and formation energy", "method": {"name": "r²SCAN", "program": "dft", "known_error": "On oxides and halides in our tests, it missed measured formation enthalpies by 0.07 eV per atom and volumes by 1% on average. Its competing phases and elements may have used any of our builds. Put on one zero, their energies agreed within 0.13 meV per atom in nine of ten, but about one magnetic run in fifty ended in another state."}, "notes": ["A learned potential took the relaxation's first steps, and DFT finished it. No distortion of lower symmetry was looked for, except any that an order of spins or orbitals brings, so the crystal may be unstable against one.", "The values with spin–orbit coupling rest on a further run, with no atom moved and the spins started along c. All the others leave it out.", "The hull is built from a list of measured and predicted phases of these elements, in the same method. Most of those were relaxed by a learned potential and then loosely by DFT, which in a few left the potential's cell as it was.", "In our tests the cohesive energies of 22 transition metals missed by 0.4 eV per atom on average, and a compound carries its elements' errors in proportion.", "A label such as Mg1 counts that element's sites, in the structure's order.", "The formation energy is relative to fcc Cu, hcp Mg, trigonal Te and O₂ molecules.", "Our list of phases has no other structure of this formula, so none was compared.", "Its gap is called direct or indirect in the zone of the magnetic cell, which is twice as large as the crystal's primitive cell and folds its bands.", "r²SCAN can choose the wrong magnetic order, or give one to a crystal that really has none."], "caution": "Some of these results are doubtful; see the notes after them.", "structure": {"cell": {"a": 5.014, "b": 5.212, "c": 5.339, "alpha": 63.74, "beta": 89.63, "gamma": 62.1}, "sites": [["Cu", "1a", 0, 0, 0], ["Mg", "1a", 0.2101, 0.5729, 0.6203], ["Mg", "1a", 0.7401, 0.5412, 0.1491], ["Te", "1a", 0.5146, 0.9749, 0.5315], ["O", "1a", 0.1403, 0.0778, 0.3088], ["O", "1a", 0.2893, 0.1016, 0.7955], ["O", "1a", 0.4429, 0.4131, 0.3395], ["O", "1a", 0.5893, 0.534, 0.7872], ["O", "1a", 0.7903, 0.8087, 0.3119], ["O", "1a", 0.8978, 0.8008, 0.8086]], "relaxed_in": "r²SCAN", "before_relaxation": {"source": "a calculated one from the Alexandria database", "space_group": "P1", "cell": {"a": 5.079, "b": 5.281, "c": 5.4, "alpha": 63.89, "beta": 89.6, "gamma": 62.22}, "sites": [["Cu", "1a", 0, 0, 0], ["Mg", "1a", 0.2095, 0.5736, 0.6205], ["Mg", "1a", 0.7435, 0.5361, 0.1529], ["Te", "1a", 0.515, 0.9734, 0.5342], ["O", "1a", 0.1396, 0.0743, 0.313], ["O", "1a", 0.2885, 0.1035, 0.7974], ["O", "1a", 0.4454, 0.4103, 0.3432], ["O", "1a", 0.5879, 0.5341, 0.7904], ["O", "1a", 0.7925, 0.8043, 0.3152], ["O", "1a", 0.8988, 0.7963, 0.8135]]}}, "values": {"formation_energy_eV_per_atom": -1.809, "energy_above_hull_meV_per_atom": 46, "cohesive_energy_eV_per_atom": 4.47, "band_gap_eV": 1.23, "gap_is_direct": false, "least_direct_gap_eV": 1.31, "density_g_per_cm3": 5.21, "volume_Å3_per_atom": 10.7, "magnetic_order": "antiferromagnetic", "kind_of_order_is_decided_in_this_method": true, "net_moment_μB_per_formula_unit": 0.0, "formation_energy_with_spin_orbit_eV_per_atom": -1.802, "band_gap_with_spin_orbit_eV": 1.22, "dimensions_of_bonding": 3, "is_polar": true, "nearest_neighbours_Å": {"Te–O": 1.89, "Cu–O": 1.94, "Mg–O": 1.99}, "neighbours": {"Cu": "6 O at 1.94 to 2.52 Å [CuO₆ octahedron, uneven bonds, angles 77 to 104°]", "Mg1": "6 O at 1.99 to 2.25 Å [MgO₆ octahedron, uneven bonds, angles 76 to 107°]", "Mg2": "6 O (5 at 2.00 to 2.14 and 1 at 2.49 Å) [MgO₆ octahedron, uneven bonds, angles 70 to 111°]", "Te": "6 O at 1.89 to 1.98 Å [TeO₆ octahedron, angles 81 to 97°]", "O1, O4 and O5": "1 Te at 1.93 to 1.95 Å, 1 Cu at 2.06 to 2.27 Å and 2 Mg at 1.99 to 2.25 Å", "O2": "1 Cu at 1.94 Å, 1 Te at 1.95 Å and 2 Mg at 2.03 and 2.49 Å", "O3": "1 Te at 1.89 Å, 2 Mg at 2.00 and 2.12 Å and 1 Cu at 2.52 Å", "O6": "1 Cu at 1.96 Å, 1 Te at 1.98 Å and 2 Mg at 2.04 and 2.14 Å"}, "shortest_distances_of_other_pairs_Å": {"Cu–Mg": 2.89, "Mg–Mg": 3.57}, "lowest_mixture_of_other_formulas": [{"formula": "Mg3TeO6", "space_group": "R-3", "share_of_atoms": 0.5, "formation_energy_eV_per_atom": -2.336, "structure_is_from": "the Materials Project"}, {"formula": "MgTeO4", "space_group": "P2/c", "share_of_atoms": 0.3, "formation_energy_eV_per_atom": -1.775, "structure_is_from": "the Materials Project"}, {"formula": "CuO", "space_group": "C2/c", "share_of_atoms": 0.2, "formation_energy_eV_per_atom": -0.771, "structure_is_from": "the Materials Project"}], "energy_above_that_mixture_meV_per_atom": 46}, "notes_on_the_results": {"notes": ["Through its 6 O, Cu shares a face with 1 Mg, edges with 3 Mg, and corners with 3 Mg and 6 Te. Through its 6 O, Mg1 shares a face with 1 Cu, edges with 3 Te, and corners with 3 Cu and 6 Mg (Mg–O–Mg 118 to 136°). Through its 6 O, Mg2 shares a face with 1 Te, edges with 3 Cu, and corners with 6 Mg (Mg–O–Mg 118 to 136°) and 3 Te. Through its 6 O, Te shares a face with 1 Mg, edges with 3 Mg, and corners with 6 Cu and 3 Mg.", "Without a U, the gap in r²SCAN of a compound with moments on an open d shell can be several times too narrow."]}, "run_times": {"relaxation_and_ground_state": ["The learned potential PET-MAD, first guess at the structure, which DFT may not use (10 atoms): 15 s on 4 vCPUs (AMD EPYC).", "r²SCAN single point, 8 runs (10 atoms): from 9 s (90 k-points, light settings) to 22 s (90 k-points, spin-polarised) on 4 vCPUs (AMD EPYC), summing to 2.2 min.", "r²SCAN single point, 11 runs (spin-polarised): from 8 s (20 atoms, 45 k-points, light settings) to 45 s (20 atoms, 192 k-points) on 16 vCPUs (AMD EPYC), summing to 3.0 min.", "r²SCAN relaxation (10 atoms, 90 k-points, spin-polarised, 6 steps): 12 s on 16 vCPUs (AMD EPYC).", "r²SCAN single point with band energies, 4 runs (20 atoms, spin-polarised): from 13 s (32 k-points, bands at 14 k-points) to 68 s (192 k-points, bands at 132 k-points) on 16 vCPUs (AMD EPYC), summing to 2.7 min.", "r²SCAN+SOC single point with band energies (20 atoms, 32 k-points, bands at 14 k-points): 36 s on 16 vCPUs (AMD EPYC).", "Together these used 1.9 vCPU-hours."]}}